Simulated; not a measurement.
{"formula": "Pd2Ag5Au4", "space_group": "P2/m", "property": "orbital make-up of the electronic states", "method": {"name": "r²SCAN, with Löwdin's projections of the states", "program": "our DFT code", "known_error": "In our tests on 61 crystals, our DFT code and VASP agreed within 0.05 eV on a centre and 1 point on a share nine times in ten, but another choice of orbitals often changes a share by 10 to 60% of itself, and typically moves a centre by 0.1 eV, or by 0.3 for an early metal's d and 0.7 for a metal's p."}, "notes": ["Our DFT code projects the states on free atoms' orbitals, made orthogonal by Löwdin's method, and our own script averages over energy, so counts and shares are approximate.", "A shell's centre is the mean energy of the middle 80% of its filled states, over all its element's atoms, and its marks are the means around their 10% and 90% points. Its count includes its share of the bonds, so a formally empty shell has one too.", "Energies are from the Fermi level, and states are counted down to −12 eV. A shell may have gaps between its marks, so its centre is a mean and needn't be a level. Weight in a distant band can pull a mark far out, and the centre too.", "Densities of states are of both spins, and are converged to about 5%, except beside narrow peaks and in dips. Those at the Fermi level are averaged over about 0.1 eV, so beside a steep edge they take in its tail.", "These states are calculated without spin–orbit coupling, which would split Au 5d."], "caution": "Some of these results are doubtful; see the notes after them.", "structure": {"cell": {"a": 7.294, "b": 2.821, "c": 9.286, "beta": 94.58}, "sites": [["Pd", "2m", 0.4309, 0, 0.3624], ["Ag", "1a", 0, 0, 0], ["Ag", "2m", 0.0557, 0, 0.3079], ["Ag", "2m", 0.3155, 0, 0.8426], ["Au", "2n", 0.2309, 0.5, 0.5664], ["Au", "2n", 0.3179, 0.5, 0.1132]], "relaxed_in": "r²SCAN", "starting_structure": "a calculated one from the Alexandria database"}, "values": {"filled_shells": {"Pd 4d": {"electrons_per_atom": 9.5, "centre_eV": -2.26, "lower_mark_eV": -4.9, "upper_mark_eV": -0.9}, "Ag 4d": {"electrons_per_atom": 9.9, "centre_eV": -4.54, "lower_mark_eV": -6.0, "upper_mark_eV": -3.0}, "Au 5d": {"electrons_per_atom": 9.8, "centre_eV": -4.23, "lower_mark_eV": -6.0, "upper_mark_eV": -2.2}}, "states_at_the_fermi_level_per_eV_per_atom": 0.29, "mean_states_per_eV_per_atom_in_ranges_from_the_fermi_level": {"−1.5 to 0 eV": 0.67, "−0.3 to 0 eV": 0.3, "0 to 0.3 eV": 0.3, "0 to 1.5 eV": 0.28}, "shares_at_the_fermi_level_percent": {"Pd 4d": 25, "Au 5d": 12, "Ag 4d": 6, "the rest": 58}, "states_at_the_fermi_level_per_eV_per_atom_of_its_element": {"Pd 4d": 0.4, "Ag 4d": 0.036, "Au 5d": 0.095}}, "ground_state": {"method": "r²SCAN", "program": "our DFT code", "energy_above_hull_meV_per_atom": 61, "magnetic_order": "none"}, "notes_on_the_results": {"notes": ["Within 1.5 eV of the Fermi level the density of states, per eV and atom and averaged over about 0.1 eV, is highest (1.46) at −1.25 eV. Within 1.5 eV of the Fermi level it is lowest (0.25) at +1.15 eV.", "The rest of the states lies in shells that aren't named, such as most elements' outer s, or in no orbital, as between the atoms. At the Fermi level it is so large that the named shells are a poor description. Most metals' empty p shells aren't projected on, so their neighbours' counts and shares take in part of that weight."]}, "run_times": {"this_property": ["Our DFT code, r²SCAN single point with density of states (11 atoms, 260 k-points, 1,449-point k-mesh for the density of states): 34 s on 16 vCPUs (AMD EPYC)."]}}